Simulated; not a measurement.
{"subject": "Diffusion of one Pd adatom on Ag(110)", "series": ["Adatoms on Ag(110), in which the adatom changes", "Pd adatoms on metals' fcc (110) faces, in which the substrate's metal changes"], "substrate": "The cell has Ag₈₄ and one adatom, in 11.53 × 12.23 Å at 90°, and is 24.1 Å high. It was cut from the fcc crystal (a = 4.077 Å in r²SCAN+rVV10), with close-packed rows along x, and its lowest 36 atoms are held. The clean slab was relaxed in each semilocal method, also from one random shake, which found nothing lower by over 0.02 eV. No other reconstruction was tried, whatever the real face does.", "method": {"r²SCAN+rVV10": "Plane-wave PAW in the DFT code, with a cutoff of 450 eV (the middle of a smooth one), 3 × 3 k-points centred on Γ, Gaussian smearing of 0.15 eV extrapolated to zero, and a dipole correction. Sites and saddles were run without spin, unless a test of each found a lower magnetic state. Each site and saddle is converged to 0.03 eV/Å on DFT's own forces, and each saddle's DFT curvature along its path is negative or nearly zero, unless a doubt says otherwise. Forces had an SCF tolerance of 1e-6 eV an atom, which is looser than the default. Each energy had the default, and the program's search for lower electronic states.", "PBEsol": "Converged in the same way at its own lattice constant (-0.6%), with a cutoff of 420 eV. Its points began at r²SCAN+rVV10's, and it had no search of its own for other sites or paths.", "RPBE": "Converged in the same way at its own lattice constant (+3.3%), with a cutoff of 420 eV. Its points began at r²SCAN+rVV10's, and it had no search of its own for other sites or paths.", "search": "The learned potential PET-MAD-S v1.6.0, corrected to this case's 19 r²SCAN+rVV10 points, proposed the structures. From 7 unlike places it found 1 site and traced 2 paths between sites, and 2 exchanges with one surface atom, of which DFT followed the lowest if it came within about 0.6 eV of the hops. Every energy here is DFT's, but which sites a saddle joins, and the stability of each point in other directions, rest on that corrected potential.", "left_out": "The energies have no zero-point or thermal part, and no spin–orbit coupling. The cell is neutral, and the surface has no defects but those named."}, "known_errors": ["Against 87 measured barriers on flat faces, mostly of metals, r²SCAN+rVV10's median error is 26% (0.08 eV), more often too high than too low, which misses our mark of 20%. Between cases that share an adatom or a substrate and differ by over 0.1 eV, it has the right order in 169 of 186 pairs, with a mean error of 47% of the mean difference. The measurements have errors too, and those of different laboratories sometimes differ severalfold. On the 67 that all three have, the median errors are 25% in r²SCAN+rVV10, 26% in PBEsol and 19% in RPBE.", "Against 26 measured adsorption energies of metal atoms, nearly all on metals, r²SCAN+rVV10's median error is 26% (0.53 eV; always guessing the measured median gives 15%), and it binds too strongly in 21. That misses our mark of 10%.", "A harder search from other starts, begun on another potential, was made for 24 random cases of this sort. It changed none of 31 barriers by over 0.03 eV, and 2 more had a value in only one of the searches. Rearranged structures are only met by chance, and it met one over 0.1 eV below the usual search's lowest in 1 of those cases. In one its lowest site was 1.6 eV (20%) higher.", "In 15 random cases on flat metals, two more layers with a finer k-mesh and more vacuum changed barriers by a mean of 0.01 eV (2% of their mean size) and at most 0.03 eV, and adsorption energies by a mean of 0.04 eV (1% or less of their mean size) and at most 0.14 eV. In 1 case the larger cell gave no barrier. In one more the two cells' lowest sites were unlike structures, 2.8 eV apart.", "In 11 random cases on flat metals, a wider cell changed barriers by a mean of 0.01 eV (3% of their mean size) and at most 0.07 eV, and adsorption energies by a mean of 0.04 eV (1% of their mean size) and at most 0.11 eV. In one more the two cells' lowest sites were unlike structures, 1.1 eV apart."], "meanings": "An adsorption energy is from the clean slab and the free atom, and is negative where the atom binds. A barrier for hopping is the highest saddle on the lowest route that was found from the adatom's lowest site to a copy of it, less that site's energy. A structure counts as rearranged, and not as a site, if an atom of the slab has left its place, or if the adatom lies over 2 Å below where it would touch the slab from above (by covalent radii). In an exchange the adatom takes a surface atom's place, and that atom becomes the adatom. Its barrier also counts from the lowest site.", "doubts": ["Some of these results are doubtful; see the notes after them."], "energies_eV": {"barrier for hopping, in the easiest direction": {"r²SCAN+rVV10": 0.405, "PBEsol": 0.434, "RPBE": 0.345}, "barrier for hopping, in any other direction": {"r²SCAN+rVV10": 1.594, "PBEsol": 1.623, "RPBE": 1.207}, "barrier for exchange with a surface atom": {"r²SCAN+rVV10": 0.322, "PBEsol": 0.366, "RPBE": 0.282}, "adsorption energy": {"r²SCAN+rVV10": -3.897, "PBEsol": -3.833, "RPBE": -2.683}, "adsorption energy in the rearranged structure": {"r²SCAN+rVV10": -4.122}}, "agreement_between_methods": ["The barrier for hopping spans 0.089 eV among these 3 methods, or 23% of their mean size.", "The adsorption energy spans 1.214 eV among these 3 methods, or 35% of their mean size.", "Of the easiest hop and exchange, exchange is lower in r²SCAN+rVV10, PBEsol and RPBE.", "They agree on the sign of each energy that more than one of them gives."], "rates_per_second": {"about": "At 25, 100, 250 and 400 °C, for crossing one copy of that saddle from the site that its barrier counts from, by transition-state theory with no tunnelling or recrossing. Every method takes r²SCAN+rVV10's prefactors, which treat the adatom alone, on a held slab, as a quantum harmonic oscillator. The prefactors haven't been checked against measurements, and an error of 0.1 eV in a barrier changes a rate 49-fold at 25 °C and 5.6-fold at 400 °C.", "hopping, in the easiest direction": {"prefactor": "2.1e12, 2.1e12, 2.1e12, 2.1e12 (from vibrations of 2.4, 3.6 and 4.1 THz at the site, and 3.8 and 4.4 THz across the saddle)", "r²SCAN+rVV10": "3.0e5, 7.0e6, 2.6e8, 1.9e9", "PBEsol": "9.6e4, 2.9e6, 1.4e8, 1.2e9", "RPBE": "3.1e6, 4.5e7, 9.8e8, 5.4e9", "fastest_over_slowest": "32, 16, 7.2, 4.6"}, "hopping, in any other direction": {"prefactor": "2.7e12, 2.7e12, 2.7e12, 2.7e12 (from vibrations of 2.4, 3.6 and 4.1 THz at the site, and 3.1 and 4.2 THz across the saddle)", "r²SCAN+rVV10": "3.1e-15, 7.9e-10, 1.2e-3, 3.1e0", "PBEsol": "9.9e-16, 3.2e-10, 6.2e-4, 1.9e0", "RPBE": "1.1e-8, 1.3e-4, 6.3e0, 2.5e3", "fastest_over_slowest": "1.1e7, 4.2e5, 1.0e4, 1.3e3"}, "exchange with a surface atom": {"prefactor": "2.1e12, 2.1e12, 2.1e12, 2.1e12 (assumed to be that for hopping in the easiest direction, so these rates may be tenfold off or more)", "r²SCAN+rVV10": "7.5e6, 9.3e7, 1.6e9, 8.1e9", "PBEsol": "1.3e6, 2.4e7, 6.2e8, 3.8e9", "RPBE": "3.5e7, 3.2e8, 4.0e9, 1.6e10", "fastest_over_slowest": "26, 14, 6.4, 4.3"}}, "routes_in_r²SCAN+rVV10": {"barrier for hopping, in the easiest direction": "The route runs along the close-packed rows. On the corrected potential the route has 1 move, of 2.9 Å, and advances by (-2.9, 0.0) Å.", "barrier for hopping, in any other direction": "The route runs across the close-packed rows. On the corrected potential the route has 1 move, of 4.1 Å, and advances by (0.0, -4.1) Å.", "barrier for exchange with a surface atom": "On the corrected potential the Ag atom that is pushed out ends 4.9 Å from where the adatom was, across the close-packed rows."}, "sites_and_saddles_in_r²SCAN+rVV10": {"lowest site": {"place": "a hollow of the trough", "nearest_neighbours_A": "1 Ag at 2.63, 4 Ag at 2.73", "height_over_the_clean_slab's_outermost_atom_A": 1.14, "most_displaced_atom_of_the_slab": "Ag, by 0.16 Å", "adatom's_Bader_charge_e": -0.24, "adatom's_Hirshfeld_moment_muB": 0.0, "change_in_the_work_function_eV": 0.06, "atoms_around_the_adatom_A": "Pd 0.00 0.00 0.00; Ag 0.00 0.00 -2.63; Ag -1.45 2.03 -1.12; Ag -1.45 -2.03 -1.12; Ag 1.45 -2.03 -1.12; Ag 1.45 2.03 -1.12; Ag -2.88 0.00 -2.46; Ag 2.88 0.00 -2.47"}, "saddle of the hop in the easiest direction": {"energy_over_the_lowest_site_eV": 0.405, "place": "a long bridge, in the trough", "nearest_neighbours_A": "2 Ag at 2.60, 2 Ag at 2.75", "height_over_the_clean_slab's_outermost_atom_A": 1.09, "most_displaced_atom_of_the_slab": "Ag, by 0.32 Å", "adatom's_Bader_charge_e": -0.23, "adatom's_Hirshfeld_moment_muB": 0.0, "change_in_the_work_function_eV": 0.04, "adatom's_rough_share_of_the_motion_along_the_path": 0.78, "atoms_around_the_adatom_A": "Pd 0.00 0.00 0.00; Ag 0.00 2.36 -1.09; Ag 0.00 -2.36 -1.09; Ag 1.40 0.00 -2.37; Ag -1.40 0.00 -2.37; Ag 2.84 2.03 -1.06; Ag -2.84 -2.04 -1.06; Ag -2.84 2.03 -1.06; Ag 2.84 -2.04 -1.06"}, "saddle of the hop in another direction": {"energy_over_the_lowest_site_eV": 1.594, "place": "a short bridge, on a row", "nearest_neighbours_A": "1 Ag at 2.56, 1 Ag at 2.57", "height_over_the_clean_slab's_outermost_atom_A": 1.98, "most_displaced_atom_of_the_slab": "Ag, by 0.13 Å", "adatom's_Bader_charge_e": -0.13, "adatom's_Hirshfeld_moment_muB": 0.0, "change_in_the_work_function_eV": -0.02, "adatom's_rough_share_of_the_motion_along_the_path": 0.95, "atoms_around_the_adatom_A": "Pd 0.00 0.00 0.00; Ag -1.56 0.00 -2.03; Ag 1.56 0.00 -2.03; Ag 0.00 -2.01 -3.26; Ag 0.00 2.01 -3.26; Ag -1.44 -4.06 -1.97; Ag -1.44 4.06 -1.97; Ag 1.44 4.06 -1.97; Ag 1.44 -4.06 -1.97; Ag -4.36 0.00 -1.99"}, "saddle of the exchange": {"energy_over_the_lowest_site_eV": 0.322, "nearest_neighbours_A": "1 Ag at 2.61, 1 Ag at 2.65, 1 Ag at 2.71, 1 Ag at 2.79, 1 Ag at 2.82", "height_over_the_clean_slab's_outermost_atom_A": 0.82, "most_displaced_atom_of_the_slab": "Ag, by 1.12 Å, with its neighbours 1 Pd at 2.65, 1 Ag at 2.70, 1 Ag at 2.72, 1 Ag at 2.91, 1 Ag at 2.99, 1 Ag at 3.04 Å", "adatom's_Bader_charge_e": -0.25, "adatom's_Hirshfeld_moment_muB": 0.0, "change_in_the_work_function_eV": 0.07, "adatom's_rough_share_of_the_motion_along_the_path": 0.46, "atoms_around_the_adatom_A": "Pd 0.00 0.00 0.00; Ag 1.01 0.46 -2.36; Ag -0.52 -2.59 -0.27; Ag -0.49 2.54 -0.79; Ag -1.83 0.39 -2.07; Ag 2.23 -1.54 -0.79; Ag 2.35 2.36 -0.79; Ag -3.24 -1.66 -0.78; Ag -0.46 -1.63 -3.59"}, "end of the exchange": {"nearest_neighbours_A": "2 Ag at 2.74, 1 Ag at 2.77, 2 Ag at 2.78, 1 Ag at 2.83, 1 Ag at 2.84, 1 Ag at 2.85", "height_over_the_clean_slab's_outermost_atom_A": -0.11, "most_displaced_atom_of_the_slab": "Ag, by 2.69 Å, with its neighbours 1 Ag at 2.70, 1 Pd at 2.74, 1 Ag at 2.78, 1 Ag at 2.81, 1 Ag at 2.84 Å", "place": "in the place of the atom that it pushed out", "adatom's_Bader_charge_e": -0.26, "adatom's_Hirshfeld_moment_muB": 0.0, "change_in_the_work_function_eV": -0.01, "atoms_around_the_adatom_A": "Pd 0.00 0.00 0.00; Ag -1.31 -2.00 1.35; Ag 0.01 0.02 -2.74; Ag 1.44 -2.04 -1.20; Ag 1.44 2.05 -1.21; Ag -1.43 2.05 -1.22; Ag -1.43 -2.03 -1.35; Ag 2.84 0.01 0.13; Ag -2.85 0.01 0.14; Ag 2.88 0.01 -2.70; Ag -2.89 0.03 -2.72; Ag 0.00 4.09 0.11; Ag 0.02 -4.11 0.13"}}, "clean_surface": {"work_function_eV": {"r²SCAN+rVV10": 4.19, "PBEsol": 4.29, "RPBE": 3.98}, "top_layer's_d_band_centre_from_the_Fermi_level_eV": {"r²SCAN+rVV10": {"Ag": -4.32}}}, "free_atom": {"moment_muB": {"r²SCAN+rVV10": 0.0, "PBEsol": 0.0, "RPBE": 0.0}}, "notes_on_the_results": {"doubts": ["The search met a structure in which the atom has gone beneath the surface, or displaced or reacted with its atoms, and which is 0.22 eV lower in r²SCAN+rVV10. So any barriers are those of a metastable adatom. In r²SCAN+rVV10 that structure is the exchange's end."]}, "run_times": ["r²SCAN+rVV10 relaxation of a bulk metal in the DFT code (1 atoms): 8 s on 8 vCPUs (AMD EPYC).", "r²SCAN+rVV10 relaxation of a clean slab (84 atoms): 518 s on 16 vCPUs (AMD EPYC).", "search for sites and paths on the learned potential PET-MAD-S v1.6.0 (85 atoms): 178 s on 8 vCPUs (Intel Xeon).", "r²SCAN+rVV10 single points that steer the search in the DFT code, 5 runs (85 atoms): 13 to 21 s each on one H100.", "search for sites and paths on the learned potential PET-MAD-S v1.6.0, corrected to the DFT points so far, 2 runs (85 atoms): 281 to 399 s each on 8 vCPUs (AMD EPYC, Intel Xeon).", "r²SCAN+rVV10 points that settle a minimum, and its search for lower states, in the DFT code, 2 runs (85 atoms): 39 to 54 s each on one H100.", "r²SCAN+rVV10 points that settle a saddle, and its search for lower states, in the DFT code, 4 runs (85 atoms): 47 to 58 s each on one H100.", "r²SCAN+rVV10 single point of a clean slab, with the search for lower states, in the DFT code (84 atoms): 584 s on 16 vCPUs (AMD EPYC).", "r²SCAN+rVV10 states of a free atom in the DFT code (1 atoms): 108 s on 8 vCPUs (AMD EPYC).", "r²SCAN+rVV10 single points for the adatom's vibrations in the DFT code, 3 runs (85 atoms): 23 to 30 s each on one H100.", "PBEsol relaxation of a bulk metal in the DFT code (1 atoms): 8 s on 8 vCPUs (AMD EPYC).", "PBEsol relaxation of a clean slab, 2 runs (84 atoms): 24 to 316 s each on 16 vCPUs (AMD EPYC).", "PBEsol single point of a clean slab, with the search for lower states, in the DFT code (84 atoms): 492 s on 16 vCPUs (AMD EPYC).", "PBEsol states of a free atom in the DFT code (1 atoms): 14 s on 8 vCPUs (AMD EPYC).", "PBEsol points that settle a minimum, and its search for lower states, in the DFT code (85 atoms): 33 s on one H100.", "PBEsol points that settle a saddle, and its search for lower states, in the DFT code, 4 runs (85 atoms): 30 to 51 s each on one H100.", "RPBE relaxation of a bulk metal in the DFT code (1 atoms): 8 s on 8 vCPUs (AMD EPYC).", "RPBE relaxation of a clean slab, 2 runs (84 atoms): 24 to 328 s each on 16 vCPUs (AMD EPYC).", "RPBE single point of a clean slab, with the search for lower states, in the DFT code (84 atoms): 362 s on 16 vCPUs (AMD EPYC).", "RPBE states of a free atom in the DFT code (1 atoms): 18 s on 8 vCPUs (AMD EPYC).", "RPBE points that settle a minimum, and its search for lower states, in the DFT code (85 atoms): 51 s on one H100.", "RPBE points that settle a saddle, and its search for lower states, in the DFT code, 4 runs (85 atoms): 30 to 39 s each on one H100."]}